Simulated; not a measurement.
{"formula": "Sr2SnTe3", "space_group": "Immm", "property": "band gap", "method": {"name": "HSE06, without phonons or spin–orbit coupling, but for the values that name the coupling", "program": "dft", "known_error": "In our tests on 150 semiconductors to which it gave 1 to 4 eV, HSE06 missed the measured gap by 0.3 eV on average, and was up to about 1 eV too narrow in ionic ones."}, "notes": ["HSE06's band edges were sought on its k-mesh, at points where the ground state's bands lie at or near their edges, and where its own levels pointed to a narrower gap. So a place that symmetry doesn't fix is usually taken from those bands, and is only rough.", "The change that spin–orbit coupling makes to the gap is from HSE06 made self-consistent with it.", "In our tests on 16 gaps under 4 eV, HSE06 with the coupling was 0.2 eV narrower than measured on average, and it can be 1 eV narrower in an ionic crystal.", "Coordinates of k are in the reciprocal axes of the conventional cell."], "structure": {"cell": {"a": 4.647, "b": 6.563, "c": 13.991}, "sites": [["Sr", "4i", 0, 0, 0.333], ["Sn", "2a", 0, 0, 0], ["Te", "2d", 0.5, 0, 0.5], ["Te", "4j", 0.5, 0, 0.1608]], "relaxed_in": "r²SCAN+rVV10", "starting_structure": "a calculated one from the Alexandria database"}, "values": {"band_gap_eV": 1.61, "gap_type": "indirect", "valence_top_at": "near k = (0.13, 0.5, 0.45)", "conduction_bottom_at": "zone-boundary point k = (0.5, 0.5, 0)", "least_direct_gap_eV": 1.67, "least_direct_gap_at": "zone-boundary point k = (0.5, 0.5, 0)", "band_gap_with_spin_orbit_eV": 1.55, "least_direct_gap_with_spin_orbit_eV": 1.62}, "ground_state": {"method": "r²SCAN+rVV10", "program": "dft", "energy_above_hull_meV_per_atom": 38, "band_gap_eV": 1.36, "band_gap_with_spin_orbit_eV": 1.3, "magnetic_order": "none"}, "run_times": {"this_property": ["HSE06 single point with band energies, 2 runs (6 atoms): 9 s (16 k-points, bands at 2 k-points) and 23 s (72 k-points, bands at 5 k-points) on 16 vCPUs (AMD EPYC).", "HSE06+SOC single point with band energies (6 atoms, 16 k-points, bands at 2 k-points): 54 s on 16 vCPUs (AMD EPYC).", "Together these used 23 vCPU-minutes."]}}